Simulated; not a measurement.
{"formula": "Ba3Au2Ga2", "space_group": "Immm", "property": "Mössbauer parameters", "of": {"nucleus": "197Au"}, "method": {"name": "r²SCAN", "program": "dft", "known_error": "Those of linear gold(I) were 11 to 38% too small, and those of square-planar gold(III) up to 1.9 mm/s off, most of all where the measured one is near zero."}, "notes": ["Spin–orbit coupling is left out, which can move the gradients at and beside Au. In our tests it moved some heavy elements' by next to nothing, and Bi's in Bi₂Se₃ by over half.", "The line was fitted to shifts from −1.47 to +2.45 mm/s, so one outside that range may be further off."], "values": {"sites": {"Au": {"isomer_shift_mm_per_s": null, "quadrupole_splitting_mm_per_s": -3.17, "Vzz_1e21_V_per_m2": -29.1, "asymmetry": 0.4, "Vzz_axis": "along a"}}}, "structure": {"cell": {"a": 4.697, "b": 4.932, "c": 19.165}, "sites": [["Ba", "2a", 0, 0, 0], ["Ba", "4j", 0.5, 0, 0.1836], ["Au", "4j", 0.5, 0, 0.3669], ["Ga", "4i", 0, 0, 0.4353]], "relaxed_in": "r²SCAN", "starting_structure": "a calculated one from the Alexandria database"}, "ground_state": {"method": "r²SCAN", "program": "dft", "energy_above_hull_meV_per_atom": 57, "magnetic_order": "none"}, "notes_on_the_results": {"notes": ["The parameters are for atoms at rest. Velocities are for the γ ray of 77.3 keV. The splitting has the sign of eQVzz, for the ground level's tabulated quadrupole moment Q of +547 mb (Stone, IAEA, INDC(NDS)-0833, 2021).", "At Au the isomer shift comes out as +5.80 mm/s.", "By Löwdin's projections in the DFT code, Au's d orbitals hold 9.66 electrons, and dxy + dx²−y² − (dxz + dyz)/2 − dz² is +0.05, with z along the axis of Vzz. These counts move charge from anions to cations, so they compare only between sites with like neighbours, and to about 0.03 electron. A positive imbalance makes Vzz more positive, but uneven p orbitals, which aren't counted, often outweigh it.", "The isomer shift is against a source in Pt, from the density at the nucleus by a straight line that is fitted to the measured shifts of 12 sites. It misses those by nearly a fifth of their range, so the shift isn't given as a value."]}, "run_times": {"this_property": ["r²SCAN single point with electric field gradients (7 atoms, 1,728 k-points): 79 s on 4 vCPUs (Intel Xeon).", "r²SCAN single point with electric field gradients on a coarser k-mesh as a check (7 atoms, 1,125 k-points): 96 s on 4 vCPUs (Intel Xeon).", "r²SCAN single point (7 atoms, 480 k-points): 38 s on 4 vCPUs (AMD EPYC).", "Together these used 14 vCPU-minutes."]}}